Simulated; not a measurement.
{"formula": "BiSnF5", "space_group": "C2/c", "property": "refractive index and optical absorption", "method": {"name": "r²SCAN by independent particles, moved to HSE06's gap, without excitons, local fields, phonons or spin–orbit coupling", "program": "dft", "known_error": "In our tests on 54 crystals with direct gaps over 1.2 eV, it missed the refractive index measured below the gap by 3% on average, while Abbe numbers were about a quarter too high, and absorption near the edge was often only half the measured."}, "notes": ["If p, d or f levels of Bi form a band edge, spin–orbit coupling mixes them, which can shrink the spread between polarisations.", "The onsets share the error of HSE06's gap. In our tests on 56 compounds of Tl, Pb or Bi, HSE06 without spin–orbit coupling missed the measured gap by 0.5 eV on average, and was usually too wide.", "The remaining notes are on the crystal's structure and ground state.", "Without spin–orbit coupling, the gap in r²SCAN of a compound of Pb, Bi or Po can be far wider than the real one, as it is in PbTe and Bi₂Te₃.", "With spin–orbit coupling a gap in r²SCAN is usually too narrow, so it needn't be nearer the real one than the gap without."], "caution": "Some of these results are doubtful; see the notes after them.", "structure": {"cell": {"a": 9.002, "b": 7.538, "c": 8.737, "beta": 109.06}, "sites": [["Bi", "4a", 0, 0, 0], ["Sn", "4e", 0, 0.4839, 0.25], ["F", "4e", 0, 0.9211, 0.25], ["F", "8f", 0.0535, 0.2822, 0.108], ["F", "8f", 0.256, 0.07, 0.5847]], "relaxed_in": "r²SCAN", "starting_structure": "a calculated one from the Alexandria database"}, "values": {"refractive_index_at_long_wavelengths": 1.72, "electronic_permittivity": 2.95, "refractive_index_at_589_nm": 1.77, "refractive_index_at_589_nm_by_polarisation": {"along b": 1.74, "at 13° from a": 1.76, "at 32° from c": 1.8}, "birefringence_at_long_wavelengths": 0.052, "birefringence_at_589_nm": 0.057, "abbe_number": 20, "onset_of_direct_absorption_at_1_per_μm_eV": 4.22, "onset_above_band_gap_eV": 0.07, "onset_of_direct_absorption_at_10_per_μm_eV": 4.52, "direct_absorption_at_589_nm_per_μm": 0, "efficiency_of_an_ideal_solar_cell_0.5_μm_thick_by_direct_absorption_percent": 0.0}, "ground_state": {"method": "r²SCAN", "program": "dft", "energy_above_hull_meV_per_atom": 92, "magnetic_order": "none"}, "notes_on_the_results": {"notes": ["Every transition is moved up by 0.61 eV, which makes the least direct gap 4.20 eV, as in HSE06. The band gap in HSE06 is 4.15 eV, and without phonons nothing is absorbed between the two.", "The transition across r²SCAN's least direct gap, at Γ, is allowed: its Kane energy 2|p|²/m is 1.21 eV, as a mean over polarisations.", "Some polarisation reaches 1 per μm at 4.20 eV, and at 4.55 eV all of them do, a spread of 0.35 eV. The first polarisation lies along b and the last nearly perpendicular to the bc plane, 90° apart.", "Up to 11 eV, the mean ε₂, smoothed, has peaks of 5.4 at 5.8 eV and 2.8 at 8.0 eV.", "Spin–orbit coupling, which is left out, narrows the least direct gap by 0.86 eV, and may move the onsets by as much."]}, "run_times": {"this_property": ["HSE06 single point with band energies (14 atoms, 30 k-points, bands at 7 k-points): 21 s on 16 vCPUs (AMD EPYC).", "r²SCAN single point with independent-particle optics, 2 runs (14 atoms, 60 k-points): 22 s (1 k-point for the optics, 29 empty bands) and 7.3 min (55 empty bands) on 4 vCPUs (AMD EPYC).", "Together these used 36 vCPU-minutes."]}}